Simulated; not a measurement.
{"formula": "Y6AuS5", "space_group": "C2/m", "property": "Mössbauer parameters", "of": {"nucleus": "197Au"}, "method": {"name": "r²SCAN", "program": "dft", "known_error": "Those of linear gold(I) were 11 to 38% too small, and those of square-planar gold(III) up to 1.9 mm/s off, most of all where the measured one is near zero."}, "notes": ["Spin–orbit coupling is left out, which can move the gradients at and beside Au. In our tests it moved some heavy elements' by next to nothing, and Bi's in Bi₂Se₃ by over half.", "The line was fitted to shifts from −1.47 to +2.45 mm/s, so one outside that range may be further off."], "caution": "Some of these results are doubtful; see the notes after them.", "values": {"sites": {"Au": {"isomer_shift_mm_per_s": null, "quadrupole_splitting_mm_per_s": 0.17}}}, "structure": {"cell": {"a": 6.866, "b": 11.893, "c": 6.857, "beta": 109.41}, "sites": [["Y", "4i", 0.2534, 0, 0.7479], ["Y", "8j", 0.2484, 0.3311, 0.7494], ["Au", "2a", 0, 0, 0], ["S", "2d", 0, 0.5, 0.5], ["S", "4g", 0, 0.3343, 0], ["S", "4h", 0, 0.1683, 0.5]], "relaxed_in": "r²SCAN", "starting_structure": "a calculated one from the Alexandria database"}, "ground_state": {"method": "r²SCAN", "program": "dft", "energy_above_hull_meV_per_atom": 0, "magnetic_order": "none"}, "notes_on_the_results": {"notes": ["The parameters are for atoms at rest. Velocities are for the γ ray of 77.3 keV. The splitting has the sign of eQVzz, for the ground level's tabulated quadrupole moment Q of +547 mb (Stone, IAEA, INDC(NDS)-0833, 2021).", "At Au the isomer shift comes out as +8.60 mm/s.", "At Au, a coarser mesh of k-points changes the quadrupole splitting by 0.10 mm/s.", "So its gradient, in 10²¹ V/m², isn't given as a value: Vzz = +1.57 at 47° to its shortest bond (to Y) and η = 0.06.", "By Löwdin's projections in the DFT code, Au's d orbitals hold 9.51 electrons, and dxy + dx²−y² − (dxz + dyz)/2 − dz² is 0.00, with z along the axis of Vzz. These counts move charge from anions to cations, so they compare only between sites with like neighbours, and to about 0.03 electron. A positive imbalance makes Vzz more positive, but uneven p orbitals, which aren't counted, often outweigh it.", "The isomer shift is against a source in Pt, from the density at the nucleus by a straight line that is fitted to the measured shifts of 12 sites. It misses those by nearly a fifth of their range, so the shift isn't given as a value."]}, "run_times": {"this_property": ["r²SCAN single point with electric field gradients (12 atoms, 768 k-points): 2.0 min on 4 vCPUs (Intel Xeon).", "r²SCAN single point with electric field gradients on a coarser k-mesh as a check (12 atoms, 7×7×7 k-mesh): 52 s on 4 vCPUs (Intel Xeon).", "r²SCAN single point (12 atoms, 7×7×7 k-mesh): 14 s on 16 vCPUs (AMD EPYC).", "Together these used 15 vCPU-minutes."]}}